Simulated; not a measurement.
{"formula": "Ca5Zn2Sn", "space_group": "I4/mcm", "property": "Mössbauer parameters", "of": {"nucleus": "119Sn"}, "method": {"name": "r²SCAN", "program": "dft", "known_error": "In our tests its isomer shifts missed 27 measured ones by 0.12 mm/s on average, and its splittings were typically a quarter off, and too large for tin(II)."}, "notes": ["The parameters are for atoms at rest. Velocities are for the γ ray of 23.87 keV. The splitting has the sign of eQVzz, for the excited level's tabulated quadrupole moment Q of −132 mb (Stone, IAEA, INDC(NDS)-0833, 2021).", "The hyperfine field rests on the calculated magnetic order, leaves out its orbital and dipolar parts, and isn't given as a value. At Sb in Pd₂MnSb it was 15% too large (Phys. Rev. C 13, OSTI 7362589).", "The isomer shift is against CaSnO₃ or SnO₂, from the density at the nucleus by a straight line that is fitted to the measured shifts of 27 sites. How well it ranks similar crystals hasn't been tested.", "Spin–orbit coupling is left out, which can move the gradients at and beside Sn. In our tests it moved some heavy elements' by next to nothing, and Bi's in Bi₂Se₃ by over half.", "The gradients are those of the magnetic state, whose order, uneven filling of the orbitals or slight distortion can give a site a gradient or an asymmetry that the structure's symmetry forbids."], "caution": "The crystal's structure or ground state is in some doubt; see the notes after the results.", "structure": {"cell": {"a": 7.957, "c": 15.106}, "sites": [["Ca", "4c", 0, 0, 0], ["Ca", "16l", 0.1773, 0.6773, 0.1428], ["Zn", "8h", 0.3902, 0.8902, 0], ["Sn", "4a", 0, 0, 0.25]], "relaxed_in": "r²SCAN", "starting_structure": "a calculated one from the Alexandria database"}, "values": {"sites": {"Sn": {"isomer_shift_mm_per_s": 1.85, "quadrupole_splitting_mm_per_s": -0.24, "Vzz_1e21_V_per_m2": 2.85, "asymmetry": 0, "Vzz_axis": "along c", "contact_hyperfine_field_T": null}}}, "ground_state": {"method": "r²SCAN", "program": "dft", "energy_above_hull_meV_per_atom": 8, "magnetic_order": "ferromagnetic", "kind_of_order_is_decided_in_this_method": false}, "notes_on_the_results": {"notes": ["At Sn the calculation gives a contact hyperfine field of +8.4 T, counted as positive along the crystal's net spin moment.", "By Löwdin's projections, Sn's valence shell holds 1.49 s and 3.79 p electrons, of which the p orbital along the axis of Vzz holds 1.24 electrons, and the two across it 1.28 each on average. These counts move charge from anions to cations, so they compare only between sites with like neighbours, and to about 0.03 electron. In our tests an imbalance of under 0.2 electron followed the gradient poorly. In a few test crystals an s electron was worth about +3.6 mm/s of shift, and a p electron −0.4.", "The remaining notes are on the crystal's structure and ground state.", "The magnetic order is undecided, since the lowest states are too close to rank with confidence. DFT often gives a metal weak moments that the real one lacks, so this one's may not be real."]}, "run_times": {"this_property": ["r²SCAN single point with electric field gradients, 2 runs (16 atoms, spin-polarised): 42 s (200 k-points) and 76 s (432 k-points) on 16 vCPUs (AMD EPYC).", "r²SCAN single point (16 atoms, 200 k-points, spin-polarised): 57 s on 16 vCPUs (AMD EPYC).", "Together these used 47 vCPU-minutes."]}}